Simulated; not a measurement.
{"formula": "GeSiS3", "space_group": "P2_1/c", "property": "point defect", "of": {"defect": "Ge on Si's site"}, "method": {"name": "HSE06 supercell at one k-point, with the atoms held where r²SCAN+rVV10 left them after a search in PBEsol, and corrected for its size", "program": "VASP 6.6.1, with our DFT code for the band gap and the permittivities, and pydefect 0.10.1 for the correction", "known_error": "This sort of defect wasn't checked systematically, but donors' levels deeper than 0.1 eV were 0.3 eV from measured ones on average, and anion vacancies' 0.5 eV."}, "notes": ["Charges from +2 to −2 were calculated, in a supercell of 60 atoms whose images lie 10.5 Å apart. There, at one mean-value k-point, away from Γ, VASP relaxed 17 defect structures with PBEsol, and then, with r²SCAN+rVV10, the best at each charge that the defect held. A relaxation stops, often at its first step in the second functional, once it is predicted to gain under 4 meV more in the first or 8 meV in the second, and that gain is counted. One that runs out of steps may have up to 50 meV left. The size correction (after Kumagai and Oba) uses a static permittivity of 5.9 to 14.5 by axis.", "An electron that might trap itself beside it wasn't sought. Only the nearest neighbours are listed, so longer bonds may be left out.", "The remaining notes are on the crystal's structure and ground state.", "The gap in r²SCAN+rVV10 is typically 20 to 30% too narrow, by our tests."], "caution": "Some of these results are doubtful; see the notes after them.", "values": {"host_band_gap_eV": 2.9, "stable_charges": null, "transition_levels": [{"charges": "+1/0", "above_valence_band_eV": null, "below_conduction_band_eV": null}, {"charges": "0/-2", "above_valence_band_eV": 2.15, "below_conduction_band_eV": 0.75}]}, "structure": {"cell": {"a": 7.05, "b": 10.491, "c": 6.562, "beta": 107.14}, "sites": [["Ge", "4e", 0.1244, 0.0429, 0.2774], ["Si", "4e", 0.3083, 0.7245, 0.4861], ["S", "4e", 0.0492, 0.664, 0.9], ["S", "4e", 0.2169, 0.5296, 0.4398], ["S", "4e", 0.5084, 0.7355, 0.8039]], "relaxed_in": "r²SCAN+rVV10", "starting_structure": "a calculated one from the Alexandria database"}, "ground_state": {"method": "r²SCAN+rVV10", "program": "our DFT code", "energy_above_hull_meV_per_atom": 26, "magnetic_order": "none"}, "notes_on_the_results": {"notes": ["VASP then ran HSE06 on four of the defect's structures and on the perfect cell, with the atoms held. Those are the states that were stable in r²SCAN or might become so, and the hybrid hasn't tested any other charge. The valence-band top is the perfect cell's highest level, moved by r²SCAN's step from its k-point to the true top, and the gap of 2.9 eV is HSE06's by our DFT code.", "The study in r²SCAN has these doubts. A hole traps itself beside it by 0.19 eV, and in the perfect crystal by perhaps 0.18 eV, so the defect hardly binds it, and the energy and levels at a charge of +1 aren't counted. The hybrid ran only on its structures, so a level beside a charge of +1 isn't settled here either.", "A carrier is widely spread in the hybrid. In so small a cell its exchange with itself and the size correction then make its level too deep, so that isn't settled.", "As the Fermi level rises through the gap, the defect's charge seems to go from +1 to 0, then −2. (+1/0) isn't settled, and came out 0.03 eV above the valence-band top and 2.86 eV below the conduction-band bottom. (0/−2) lies 2.15 eV above the valence-band top and 0.75 eV below the conduction-band bottom. It takes more than one electron at once (negative U), and there the charge −1 lies 0.59 eV higher.", "Counting from the valence-band top, the study from r²SCAN+rVV10's energies, in the same gap, has (+1/0) at 0.19 eV; (0/−2) at 1.99 eV. That study's energy at a charge of +1 isn't plain r²SCAN's, whose self-interaction tends to spread a carrier. The trapped hole's energy is taken from its orbital, as calculated in the same structure without that carrier. Not all of that study's levels are settled.", "At a charge of 0, it has 4 S at 2.20 to 2.24 Å, where Si had 4 S at 2.10 to 2.15 Å. At a charge of +1, with one unpaired electron and 50% of the atoms' spin on one Ge and one S, it has 4 S at 2.22 Å, where Si had 4 S at 2.10 to 2.15 Å. At a charge of −2, it has 3 S at 2.37 to 2.39 Å, where Si had 4 S at 2.10 to 2.15 Å (of which 1 S is now 3.96 Å away), and lies 1.8 Å off the site.", "At a charge of +1 a carrier has a wide orbital, which in so small a cell gains up to 0.09 eV too much by exchange with itself, so it may be bound that much less.", "HSE06 often makes so wide a gap too narrow, by a few tenths of an eV or, in the widest, by over 2 eV, so levels may lie further from one edge or both than is given, and one just inside the true gap may be missed."]}, "run_times": {"this_property": ["Our DFT code, r²SCAN single point, 2 runs (20 atoms): 10 s (24 k-points) and 17 s (90 k-points) on 4 vCPUs (Intel Xeon 6975P-C).", "Our DFT code, r²SCAN single point with band energies, 3 runs (20 atoms, 24 k-points): from 11 s (bands at 17 k-points) to 36 s (bands at 78 k-points) on 4 vCPUs, summing to 65 s.", "Our DFT code, r²SCAN single point with band energies (20 atoms, 48 k-points, bands at 4 k-points): 3 s on one H100 GPU.", "Our DFT code, HSE06 single point with band energies (20 atoms, 24 k-points, bands at 2 k-points): 3.9 min on 16 vCPUs (AMD EPYC).", "Our DFT code, r²SCAN DFPT Γ-point phonons, permittivity and Born charges with their ground state (20 atoms, 32 k-points, further k-points of its own for the field's response): 2.5 min on 4 vCPUs (AMD EPYC 9R45).", "pydefect, finite-size charge corrections, 21 runs: 2 to 8 s each on 4 vCPUs (AMD EPYC), summing to 59 s.", "Its runs, timed or not, include those on the perfect crystal, and the semilocal search for the defect's structures."]}}